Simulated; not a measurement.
{"formula": "LaMnTeO6", "space_group": "C2/c", "property": "surface energy and band edges", "of": {"face": "(0 1 1)", "termination": "2 O, with 2 O at 0.15 Å and MnTe at 0.59 Å beneath it as cut"}, "method": {"name": "r²SCAN+U (U = 1.7 eV on Mn) on a slab, with HSE06 for the band edges that are marked so", "program": "dft", "known_error": "Magnets with a gap are untested, and on ten faces of other crystals ionisation energies were on average 0.8 eV too low in r²SCAN and 0.4 eV off in HSE06, and up to 1.7 and 1.1 too low. No slab in those tests had a U."}, "notes": ["The slab was started in the crystal's magnetic order, and no other was tried at the face.", "The moments are sizes, for each element's outermost atoms, however deep those lie. Each is within a sphere whose radius is about 0.4 of its atom's shortest bond, so a change in that bond at the face changes the value by that alone.", "The cut breaks 5.5 La–O (2.42 to 2.47 Å), 2.7 Mn–O (1.93 Å) and 2.7 Te–O (1.95 Å) bonds per nm², for the two new faces together.", "The slab is bare and stoichiometric. A learned potential (PET-OMat) chose its cut and starting positions, from which r²SCAN+U relaxed it, with its middle held. A reconstruction may have been missed.", "The values leave out spin–orbit coupling.", "The remaining notes are on the crystal's structure and ground state.", "In our tests on oxides, the gap in r²SCAN with a U missed measured ones by 0.5 eV on average, and was about as often too wide as too narrow.", "r²SCAN+U can choose the wrong magnetic order, or give one to a crystal that really has none.", "With a U, an order of the d orbitals can distort a crystal far more than it really does."], "caution": "Some of these results are doubtful; see the notes after them.", "values": {"surface_energy_J_per_m2": 0.92, "ionisation_energy_eV": 5.88, "electron_affinity_eV": 4.54, "ionisation_energy_hse06_eV": 6.75, "electron_affinity_hse06_eV": 3.86, "gap_at_face_eV": 1.34, "tensile_surface_stress_averaged_over_directions_N_per_m": 1.9, "outer_atoms_move_out_from_slab_middle_A": {"O": -0.05}, "moment_within_spheres_of_topmost_atoms_μB": {"Mn": 3.19}, "their_moment_within_spheres_in_the_crystal_μB": {"Mn": 3.36}}, "structure": {"cell": {"a": 5.342, "b": 8.825, "c": 10.396, "beta": 91.5}, "sites": [["La", "4a", 0, 0, 0], ["Mn", "4e", 0, 0.3284, 0.25], ["Te", "4e", 0, 0.6646, 0.25], ["O", "8f", 0.1253, 0.4956, 0.3534], ["O", "8f", 0.1617, 0.1962, 0.8628], ["O", "8f", 0.1936, 0.1766, 0.3478]], "relaxed_in": "r²SCAN+U (U = 1.7 eV on Mn)", "starting_structure": "a calculated one from the Open Quantum Materials Database", "slab": {"atoms": 108, "thickness_A": 20.2, "surface_cell": {"a": 5.34, "b": 13.64, "gamma": 88.9}}}, "ground_state": {"method": "r²SCAN+U", "program": "dft", "energy_above_hull_meV_per_atom": 0, "magnetic_order": "ferromagnetic", "kind_of_order_is_decided_in_this_method": false}, "notes_on_the_results": {"notes": ["In HSE06 the crystal and the slab may have their open shells in different states, so its band edges are less sure.", "In the slab's middle, the orbitals that have a U started from the crystal's own filling. Near its faces they went on from a thinner slab's, which had started from that too. The free atoms were slightly shaken. Some or all of the outer Mn ions ended in another filling than the crystal's. The outer ions' other fillings weren't searched, and one may lie lower.", "The remaining notes are on the crystal's structure and ground state.", "The crystal's relaxation began in space group P-31c with 18 atoms in the primitive cell, and didn't keep that symmetry.", "The magnetic order is undecided, since the lowest states are too close to rank with confidence.", "The gap depends on the order: in r²SCAN+U and on the same k-points, another state, with opposed spins and no net moment, has a gap that is 0.16 eV wider."]}, "run_times": {"this_property": ["The learned potential PET-OMat, first guess at the structure, which DFT may not use (18 atoms): 10 s on 4 vCPUs (AMD EPYC).", "The learned potential PET-OMat, screening and relaxations of candidate slabs, 4 runs: from 77 s (at most 96 atoms, 1 face) to 8.6 min (at most 96 atoms, 14 faces) on 16 vCPUs (AMD EPYC), summing to 16 min.", "r²SCAN+U relaxation in a fixed cell, 8 runs (spin-polarised): from 31 s (18 atoms, 48 k-points, 7 steps) to 4.5 min (108 atoms, 6 k-points, cell with vacuum, 7 steps) on 16 vCPUs (AMD EPYC), summing to 17 min.", "r²SCAN+U single point, 9 runs (spin-polarised): from 10 s (18 atoms, 64 k-points) to 2.5 min (108 atoms, 8 k-points, cell with vacuum) on 16 vCPUs (AMD EPYC), summing to 8.3 min.", "r²SCAN+U single point (18 atoms, 48 k-points, spin-polarised): 35 s on 4 vCPUs (AMD EPYC).", "r²SCAN+U single point with band energies, 2 runs (spin-polarised, cell with vacuum): 4.8 min (72 atoms, 12 k-points, bands at 29 k-points) and 7.5 min (108 atoms, 8 k-points, bands at 22 k-points) on 16 vCPUs (AMD EPYC).", "r²SCAN+U single point with band energies (18 atoms, 30 k-points, bands at 1 k-point, spin-polarised): 16 s on 4 vCPUs (AMD EPYC).", "HSE06 single point with band energies (18 atoms, 30 k-points, bands at 3 k-points, spin-polarised): 41 s on 16 vCPUs (AMD EPYC).", "HSE06 single point, 2 runs (spin-polarised, cell with vacuum): 50 min (36 atoms, 6 k-points) and 72 min (72 atoms, 3 k-points) on 16 vCPUs (AMD EPYC).", "Together these used 47 vCPU-hours.", "These runs were for 3 cuts of its faces together."]}}